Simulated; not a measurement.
{"formula": "KLi4Ag3Cl12", "space_group": "Im-3", "property": "orbital make-up of the electronic states", "method": {"name": "r²SCAN, with Löwdin's projections of the states", "program": "our DFT code", "known_error": "In our tests on 61 crystals, our DFT code and VASP agreed within 0.05 eV on a centre and 1 point on a share nine times in ten, but another choice of orbitals often changes a share by 10 to 60% of itself, and typically moves a centre by 0.1 eV, or by 0.3 for an early metal's d and 0.7 for a metal's p."}, "notes": ["Our DFT code projects the states on free atoms' orbitals, made orthogonal by Löwdin's method, and our own script averages over energy, so counts and shares are approximate.", "A shell's centre is the mean energy of the middle 80% of its filled states, over all its element's atoms, and its marks are the means around their 10% and 90% points. Its count includes its share of the bonds, so a formally empty shell has one too.", "Energies are from the Fermi level, and states are counted down to −12 eV, or −17 for K 3p and Cl 3p. A shell may have gaps between its marks, so its centre is a mean and needn't be a level. Weight in a distant band can pull a mark far out, and the centre too.", "Densities of states are of both spins, and are converged to about 5%, except beside narrow peaks and in dips. Those at the Fermi level are averaged over about 0.1 eV, so beside a steep edge they take in its tail.", "The empty d shell of K isn't projected on, though those of Ca, Sr and Ba are. So the other atoms' figures take in part of that weight, and can read up to about a fifth higher than they would beside one of those three.", "The rest of the states lies in shells that aren't named, such as most elements' outer s, or in no orbital, as between the atoms. Most metals' empty p shells aren't projected on, so their neighbours' counts and shares take in part of that weight.", "The remaining notes are on the crystal's structure and ground state.", "Without a U, r²SCAN can turn an insulating oxide or halide with moments into a metal.", "r²SCAN can give a metal moments that are too large, or that the real one lacks, and can choose the wrong order."], "caution": "The crystal's structure or ground state is in some doubt; see the notes after the results.", "structure": {"cell": {"a": 9.486}, "sites": [["K", "2a", 0, 0, 0], ["Li", "8c", 0.25, 0.25, 0.25], ["Ag", "6b", 0, 0.5, 0.5], ["Cl", "24g", 0, 0.175, 0.3149]], "relaxed_in": "r²SCAN", "starting_structure": "a calculated one from the Alexandria database"}, "values": {"filled_shells": {"K 3p": {"electrons_per_atom": 6.0, "centre_eV": -12.14, "lower_mark_eV": -12.2, "upper_mark_eV": -12.1}, "Ag 4d": {"electrons_per_atom": 9.4, "centre_eV": -3.79, "lower_mark_eV": -5.1, "upper_mark_eV": -1.9}, "Cl 3p": {"electrons_per_atom": 5.6, "centre_eV": -2.31, "lower_mark_eV": -4.4, "upper_mark_eV": -1.1}}, "states_at_the_fermi_level_per_eV_per_atom": 0.74, "mean_states_per_eV_per_atom_in_ranges_from_the_fermi_level": {"−1.5 to 0 eV": 0.73, "−0.3 to 0 eV": 0.33, "0 to 0.3 eV": 0.17, "0 to 1.5 eV": 0.13}, "shares_at_the_fermi_level_percent": {"Cl 3p": 71, "Ag 4d": 27, "the rest": 2}, "states_at_the_fermi_level_per_eV_per_atom_of_its_element": {"Ag 4d": 1.32, "Cl 3p": 0.88}}, "ground_state": {"method": "r²SCAN", "program": "our DFT code", "energy_above_hull_meV_per_atom": 20, "magnetic_order": "ferromagnetic", "kind_of_order_is_decided_in_this_method": false}, "notes_on_the_results": {"notes": ["Within 1.5 eV of the Fermi level the density of states, per eV and atom and averaged over about 0.1 eV, is highest (2.08) at −1.35 eV. It stays above half of that from −2.12 to −1.02 eV, which reaches beyond those 1.5 eV. Within 1.5 eV of the Fermi level it is lowest (0.000) at the upper end of that range.", "The remaining notes are on the crystal's structure and ground state.", "The magnetic order is undecided, since the lowest states are too close to rank with confidence.", "The ground state's Fermi level lies less than 0.1 eV above a gap of about 0.8 eV, with 2 electrons between them for every 20 atoms, and less than 0.1 eV below a gap of about 0.4 eV, with 1 hole between them for every 20 atoms."]}, "run_times": {"this_property": ["Our DFT code, r²SCAN single point with density of states (20 atoms, 6×6×6 k-mesh, 10×10×10 k-mesh for the density of states, spin-polarised): 86 s on 16 vCPUs (Intel Xeon)."]}}